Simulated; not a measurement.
{"formula": "GdGa", "space_group": "Cmcm", "property": "magnetic moments under pressure", "method": {"name": "r²SCAN, from cells of slightly less and more volume with the shape and atoms relaxed, at 0 K", "program": "dft", "known_error": "In our tests of r²SCAN on three strongly magnetic metals, the net moment's fall with pressure was within 12% of the measured one in two of them, but three times too small in YFe₂, and in 29 crystals whose d ln m/d ln V was 1 or more, another meta-GGA found no magnetic order in half, and typically differed by a factor of two in the rest."}, "notes": ["The remaining notes are on the crystal's structure and ground state.", "r²SCAN can choose the wrong magnetic order in a metal."], "caution": "The crystal's structure or ground state is in some doubt; see the notes after the results.", "structure": {"cell": {"a": 4.252, "b": 11.096, "c": 4.137}, "sites": [["Gd", "4c", 0, 0.1442, 0.25], ["Ga", "4c", 0, 0.4304, 0.25]], "relaxed_in": "r²SCAN", "starting_structure": "a calculated one from the Materials Project"}, "values": {"log_moment_slope_with_log_volume": -0.08, "hydrostatic_bulk_modulus_GPa": 66.1}, "ground_state": {"method": "r²SCAN", "program": "dft", "energy_above_hull_meV_per_atom": 0, "magnetic_order": "ferromagnetic"}, "notes_on_the_results": {"notes": ["With 2% less and more volume (steps of 0.02 in ln V), and the shape and atoms relaxed, in the same magnetic order, the pressure changes by +1.37 and −1.27 GPa, which is a bulk modulus of 66.1 GPa. Each 1% of volume changes a by 0.49%, b by 0.27% and c by 0.25%.", "The integral of the spin density's size, which is 3.89 μB per atom, changes by +0.16% when squeezed and by −0.16% when stretched, so d ln m/d ln V is −0.08. The net moment changes by +0.020 and −0.020 μB per formula unit.", "The remaining notes are on the crystal's structure and ground state.", "Learned potentials relaxed some other structures of this formula and put them higher, and DFT didn't calculate them, so one may still be lower."]}, "run_times": {"this_property": ["r²SCAN relaxation in a fixed cell, 8 runs (4 atoms, 2,048 k-points, spin-polarised): from 24 s (1 step) to 57 s (4 steps) on 16 vCPUs (AMD EPYC), summing to 4.6 min."]}}